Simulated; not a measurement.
{"property": "hyperfine couplings of a paramagnetic defect, as ESR and ENDOR would see them", "host": "monoclinic HfO₂", "formula": "HfO2", "defect": "Al on a site of Hf next to Ta on a site of Hf", "symbol": "Al_Hf–Ta_Hf", "charge": 1, "spin_S": "1/2", "method": "Every coupling is calculated by DFT, and not measured, in the plane-wave PAW program VASP 6.6.1 (a patched build), with the tensors as in Szász, Hornos, Marsman and Gali (Phys. Rev. B 88, 075202). Each is under its method's name: the screened hybrid HSE06; DD-PBE0, an unscreened hybrid with a share of 1/ε∞ = 0.22 of exact exchange (with ε∞ from r²SCAN in our DFT code); the meta-GGA r²SCAN; or the GGA PBEsol. With less exact exchange a trapped carrier tends to spread further. The cell has 144 sites, on r²SCAN's lattice from our DFT code, with the Γ point alone, a cutoff of 400 eV and the PAW files Al_GW, Hf_sv, O and Ta_sv_GW. The starting structure and the spin came from an earlier search over sites, shapes and spins, in r²SCAN and HSE06 in our DFT code. HSE06 relaxed it at that spin, aiming at forces under 0.05 eV/Å. Each method was then made self-consistent at that one structure and spin, from HSE06's orbitals. The contact term includes VASP's perturbative term for the core's polarisation at O, which VASP finds with a GGA's potential in every method. It leaves out the frozen core's polarisation at Al, Hf and Ta. No quadrupole coupling is given for Ta and Hf, as the field gradient there depends too much on the PAW file or on spin–orbit coupling. The calculation is scalar-relativistic, with no spin–orbit coupling, and so has no g shift and no orbital term. It has no vibrations either. Nuclear spins, moments and abundances are from EasySpin's table, after Stone (IAEA INDC(NDS)-0658 and 0650).", "lab_check": "For nuclei other than transition-metal guests' own, the method passed its check against 73 measured couplings of 45 centres: HSE06's median error in a coupling's size was 7%, with 65 within 30%. DD-PBE0's was 7%, r²SCAN's 10% and PBEsol's 19%. HSE06's median error in 16 measured quadrupole couplings' sizes was 8%, and 58 of 71 centres had the point group of their source's model. Signs weren't checked, and many of the measured values were read from abstracts or from others' tables. Another 8 measured centres have no finished calculation.", "known_error": "In tests in HSE06 on a few centres, the largest coupling of the atom with the most spin changed by up to 7% in a cell twice as large (5 centres, in SiC, AlN, Si₃N₄ and HfO₂), by up to 3% with a higher cutoff and finer grids (9 centres), and by under 1% when relaxed further (10). In the first two of those tests, weaker couplings changed by up to 11% and 6%. All of those were at the Γ point. For five more centres in smaller cells of InGaZnO₄, In₂O₃ and ZnO, three of them at a mean-value point, the higher cutoff and finer grids changed none by over 4%. In narrower gaps the spin reaches further, and the errors are larger: for Se⁺ in Si, in PBEsol, 512 sites on a mesh changed the nearest Si's coupling by about 20%, and a weaker one by over a factor of two. Each PAW file was tested on a few small radicals or free ions, against all-electron X2C in PySCF in the same functional, with the coupling's operator by our own code. Each isotope below has VASP's error in a for the worst test with s-like spin, and for the worst with pure p or d spin, whose a comes from polarisation alone, where there was such a test. Those errors are percentages of the all-electron HSE06 value, and a positive one lies on the side away from zero. With p or d spin, much of r²SCAN's and PBEsol's difference from HSE06 in a is this error in the core's treatment, so b and the atoms' spins compare the functionals more fairly. The field gradients weren't tested in that way. Quadrupole couplings of B, Zn, Ga, Ge and In may be somewhat off. Searching 61 defects again, with three times the random moves, found a lower state at 7 of their 183 stable charges (4%).", "definitions": "Couplings are for H = S·A·I, with the state's whole spin S, and include the sign of the isotope's magnetic moment. The isotropic part a is the contact term. The axial part b is half of the dipolar principal value of largest size, so an axial tensor has a + 2b along its axis and a − b across it. At g = 2, 28.0 MHz splits a line by 1 mT. Vzz is the electric field gradient's principal value of largest size, and η is |Vxx − Vyy|/|Vzz|. In the methods other than HSE06, b and Vzz are from the principal values whose axes lie nearest to HSE06's. An atom's spin is the net spin, in electrons, of all the space that is nearer to it than to any other atom, so a vacancy's is shared among its neighbours. The parts by angular momentum are those within its PAW sphere, which misses much of a diffuse orbital and can take in some of a neighbour's. Places are in Å from the defect's middle. They and the axes are in the Cartesian frame of the primitive cell below. A small v is a vacancy.", "notes": ["The search met a lower state, at this charge or another, in which the host had rearranged further or another defect had formed. That state wasn't taken as a start.", "The quadrupole coupling of Al may be somewhat too small, through its PAW file.", "No a is given in r²SCAN for Ta. In the other methods it may be well off too, through the PAW file. "], "structure_in_HSE06": {"in_words": "One Al lies 0.38 Å from a 7-fold site of Hf, with 6 O at 1.84 to 2.10 Å. One Ta lies on a 7-fold site of Hf, with 7 O at 1.95 to 2.24 Å. Those two atoms are 3.78 Å apart.", "atoms_as_element_x_y_z_spin": ["Al 0.91 0.10 1.66 -0.01", "Ta -0.91 -0.10 -1.66 0.00", "O 2.54 -0.77 1.64 0.04", "O 1.61 0.92 3.23 0.02", "O -0.14 -1.24 2.55 0.00", "O -2.03 -1.54 -1.00 0.00", "O -0.42 1.45 -0.54 0.00", "O -2.58 0.93 -1.97 0.00", "O -0.58 1.32 2.19 0.01", "O 0.59 -1.19 -2.58 0.00", "O 1.93 1.61 0.67 0.87", "O 0.18 -0.97 0.00 0.00", "O -1.63 -0.76 -3.52 0.00", "O 0.16 1.38 -2.96 0.00"]}, "spin_on_all_atoms_by_element": {"HSE06": {"Al": -0.01, "Hf": -0.02, "O": 1.03, "Ta": 0.0}, "DD-PBE0": {"Al": -0.01, "Hf": -0.02, "O": 1.03, "Ta": 0.0}, "r²SCAN": {"Al": -0.01, "Hf": -0.03, "O": 1.04, "Ta": 0.0}, "PBEsol": {"Al": -0.01, "Hf": -0.03, "O": 1.04, "Ta": 0.0}}, "isotopes": {"²⁷Al": {"I": "5/2", "γ/2π_MHz/T": 11.103, "Q_barn": 0.1466, "natural_abundance_percent": 100.0, "tests_on_radicals": {"with s-like spin": {"all_electron_a_in_HSE06_MHz": 640, "VASP's_error_percent": {"HSE06": -1, "r²SCAN": -5, "PBEsol": 0}}, "with pure p spin": {"all_electron_a_in_HSE06_MHz": -118, "VASP's_error_percent": {"HSE06": 4, "r²SCAN": 11, "PBEsol": -4}}, "VASP's_error_in_b_in_HSE06_percent": 0}}, "¹⁸¹Ta": {"I": "7/2", "γ/2π_MHz/T": 5.163, "Q_barn": 3.17, "natural_abundance_percent": 99.988, "tests_on_radicals": {"with pure d spin": {"all_electron_a_in_HSE06_MHz": -978, "VASP's_error_percent": {"HSE06": 28, "r²SCAN": 41, "PBEsol": 19}}}}, "¹⁷O": {"I": "5/2", "γ/2π_MHz/T": -5.774, "Q_barn": -0.0256, "natural_abundance_percent": 0.038, "tests_on_radicals": {"with s-like spin": {"all_electron_a_in_HSE06_MHz": -275, "VASP's_error_percent": {"HSE06": 3, "r²SCAN": 15, "PBEsol": 6}}, "with pure p spin": {"all_electron_a_in_HSE06_MHz": -58.8, "VASP's_error_percent": {"HSE06": 5, "r²SCAN": 69, "PBEsol": 19}}, "VASP's_error_in_b_in_HSE06_percent": 2}}, "¹⁷⁷Hf": {"I": "7/2", "γ/2π_MHz/T": 1.728, "Q_barn": 3.37, "natural_abundance_percent": 18.6, "tests_on_radicals": {"with pure d spin": "none", "with s-like spin": {"all_electron_a_in_HSE06_MHz": 511, "VASP's_error_percent": {"HSE06": 10, "r²SCAN": 10, "PBEsol": 12}}, "VASP's_error_in_b_in_HSE06_percent": -7}}}, "about_the_shells": "No symmetry was imposed on the runs. The approximate point group has those of the crystal's operations that keep the nearby atoms within 0.07 Å (0.2 Å in a flexible network, if its bonds match), and the main spins and their couplings within 15%, in HSE06 or on a mesh if one was run. Spins and tensors are averaged over it, since the supercell and its k-point often have less symmetry than the defect. Where they split like nuclei by more than that, the group found is too low. A shell is the nuclei of one element that lie about as far from the defect's middle and whose principal values match within about 5% of the largest, by symmetry or by chance. Its values are their mean, and its place, neighbours and axis are those of one of them. Only the defect's own atoms, those with the most spin and the most strongly coupled are given, and none that lies nearly as close to the defect's image in the next cell. The values are for one frozen structure, whose spin can be gathered on fewer atoms than ESR finds. A real centre that hops or tunnels between like distortions shows their average, and one on another of the host's sites may differ.", "approximate_point_group": "C1", "shells": [{"nucleus": "²⁷Al", "count": 1, "role": "the defect's own", "place_Å": "0.91 0.10 1.66", "from_the_nearest_atom_with_the_most_spin_Å": 2.08, "neighbours": "6 O at 1.84 to 2.10 Å", "spin_on_each_atom": {"HSE06": -0.008, "DD-PBE0": -0.008, "r²SCAN": -0.008, "PBEsol": -0.006}, "spin_in_its_sphere_in_HSE06": {"s": -0.002, "p": -0.003, "d": -0.002}, "isotropic_a_MHz": {"HSE06": -16.3, "DD-PBE0": -16.3, "r²SCAN": -16.9, "PBEsol": -16.3}, "axial_b_MHz": {"HSE06": 0.87, "DD-PBE0": 0.85, "r²SCAN": 0.67, "PBEsol": 0.48}, "principal_values_in_HSE06_MHz": [-17.2, -17.1, -14.5], "axis_of_b_in_HSE06": "0.58 0.73 -0.35", "quadrupole_coupling_eQVzz/h_MHz": {"HSE06": -6.17, "DD-PBE0": -6.11, "r²SCAN": -5.63, "PBEsol": -5.31}, "η_in_HSE06": 0.93}, {"nucleus": "¹⁸¹Ta", "count": 1, "role": "the defect's own", "place_Å": "-0.91 -0.10 -1.66", "from_the_nearest_atom_with_the_most_spin_Å": 4.04, "neighbours": "7 O at 1.95 to 2.24 Å", "spin_on_each_atom": {"HSE06": 0.0, "DD-PBE0": 0.0, "r²SCAN": -0.001, "PBEsol": -0.001}, "isotropic_a_MHz": {"HSE06": 0.94, "DD-PBE0": 0.98, "PBEsol": -0.76}, "axial_b_MHz": {"HSE06": 0.28, "DD-PBE0": 0.28, "r²SCAN": 0.27, "PBEsol": 0.27}, "principal_values_in_HSE06_MHz": [1.49, 0.74, 0.57], "axis_of_b_in_HSE06": "0.51 0.60 0.61"}, {"nucleus": "¹⁷O", "count": 1, "role": "the one with the most spin in HSE06", "place_Å": "1.93 1.61 0.67", "neighbours": "1 Al at 2.08 Å and 2 Hf at 2.28 to 2.31 Å", "spin_on_each_atom": {"HSE06": 0.873, "DD-PBE0": 0.858, "r²SCAN": 0.774, "PBEsol": 0.594}, "spin_in_its_sphere_in_HSE06": {"s": 0.013, "p": 0.691}, "isotropic_a_MHz": {"HSE06": -50.6, "DD-PBE0": -48.0, "r²SCAN": -94.8, "PBEsol": -24.3}, "core's_part_of_a_in_HSE06_MHz": 109, "axial_b_MHz": {"HSE06": -128, "DD-PBE0": -126, "r²SCAN": -115, "PBEsol": -86.1}, "principal_values_in_HSE06_MHz": [-306, 77.8, 76.9], "axis_of_b_in_HSE06": "-0.53 0.70 0.48", "quadrupole_coupling_eQVzz/h_MHz": {"HSE06": -14.3, "DD-PBE0": -14.0, "r²SCAN": -12.4, "PBEsol": -8.43}, "η_in_HSE06": 0.24}, {"nucleus": "¹⁷O", "count": 1, "place_Å": "2.54 -0.77 1.64", "from_the_nearest_atom_with_the_most_spin_Å": 2.64, "neighbours": "1 Al at 1.84 Å and 2 Hf at 2.04 to 2.14 Å", "spin_on_each_atom": {"HSE06": 0.041, "DD-PBE0": 0.046, "r²SCAN": 0.068, "PBEsol": 0.094}, "spin_in_its_sphere_in_HSE06": {"s": 0.001, "p": 0.037}, "isotropic_a_MHz": {"HSE06": -8.52, "DD-PBE0": -8.51, "r²SCAN": -12.8, "PBEsol": -7.93}, "core's_part_of_a_in_HSE06_MHz": 6.01, "axial_b_MHz": {"HSE06": -7.44, "DD-PBE0": -8.18, "r²SCAN": -11.5, "PBEsol": -14.7}, "principal_values_in_HSE06_MHz": [-23.4, -1.11, -1.05], "axis_of_b_in_HSE06": "0.05 0.82 -0.57", "quadrupole_coupling_eQVzz/h_MHz": {"HSE06": -1.22, "DD-PBE0": -1.18, "r²SCAN": -1.0, "PBEsol": -1.03}, "η_in_HSE06": 0.42}, {"nucleus": "¹⁷O", "count": 1, "place_Å": "2.47 0.98 -1.96", "from_the_nearest_atom_with_the_most_spin_Å": 2.76, "neighbours": "3 Hf at 2.03 to 2.16 Å", "spin_on_each_atom": {"HSE06": 0.038, "DD-PBE0": 0.041, "r²SCAN": 0.054, "PBEsol": 0.068}, "spin_in_its_sphere_in_HSE06": {"s": 0.001, "p": 0.036}, "isotropic_a_MHz": {"HSE06": -8.43, "DD-PBE0": -8.21, "r²SCAN": -11.1, "PBEsol": -6.13}, "core's_part_of_a_in_HSE06_MHz": 5.77, "axial_b_MHz": {"HSE06": -7.02, "DD-PBE0": -7.42, "r²SCAN": -9.3, "PBEsol": -10.8}, "principal_values_in_HSE06_MHz": [-22.5, -1.58, -1.24], "axis_of_b_in_HSE06": "-0.24 -0.13 0.96", "quadrupole_coupling_eQVzz/h_MHz": {"HSE06": 1.3, "DD-PBE0": 1.27, "r²SCAN": 1.19, "PBEsol": 1.06}, "η_in_HSE06": 0.68}, {"nucleus": "¹⁷⁷Hf", "count": 1, "place_Å": "1.24 2.46 -1.33", "from_the_nearest_atom_with_the_most_spin_Å": 2.28, "neighbours": "7 O at 2.03 to 2.28 Å", "spin_on_each_atom": {"HSE06": -0.011, "DD-PBE0": -0.011, "r²SCAN": -0.012, "PBEsol": -0.01}, "spin_in_its_sphere_in_HSE06": {"p": -0.001, "d": -0.01}, "isotropic_a_MHz": {"HSE06": -14.6, "DD-PBE0": -14.3, "r²SCAN": -14.7, "PBEsol": -12.6}, "axial_b_MHz": {"HSE06": -0.76, "DD-PBE0": -0.73, "r²SCAN": -0.72, "PBEsol": -0.49}, "principal_values_in_HSE06_MHz": [-16.1, -14.2, -13.5], "axis_of_b_in_HSE06": "0.32 -0.52 0.80"}, {"nucleus": "¹⁷⁷Hf", "count": 1, "place_Å": "3.82 2.91 0.92", "from_the_nearest_atom_with_the_most_spin_Å": 2.31, "neighbours": "7 O at 2.03 to 2.31 Å", "spin_on_each_atom": {"HSE06": -0.009, "DD-PBE0": -0.009, "r²SCAN": -0.01, "PBEsol": -0.009}, "spin_in_its_sphere_in_HSE06": {"p": -0.001, "d": -0.008}, "isotropic_a_MHz": {"HSE06": -14.1, "DD-PBE0": -13.8, "r²SCAN": -14.1, "PBEsol": -11.7}, "axial_b_MHz": {"HSE06": -0.77, "DD-PBE0": -0.75, "r²SCAN": -0.74, "PBEsol": -0.51}, "principal_values_in_HSE06_MHz": [-15.7, -13.6, -13.1], "axis_of_b_in_HSE06": "0.80 0.59 -0.06"}, {"nucleus": "¹⁷O", "count": 1, "place_Å": "2.55 4.31 1.66", "from_the_nearest_atom_with_the_most_spin_Å": 2.94, "neighbours": "3 Hf at 2.03 to 2.16 Å", "spin_on_each_atom": {"HSE06": 0.021, "DD-PBE0": 0.023, "r²SCAN": 0.03, "PBEsol": 0.038}, "spin_in_its_sphere_in_HSE06": {"s": 0.001, "p": 0.02}, "isotropic_a_MHz": {"HSE06": -3.51, "DD-PBE0": -3.36, "r²SCAN": -5.04, "PBEsol": -2.24}, "core's_part_of_a_in_HSE06_MHz": 3.21, "axial_b_MHz": {"HSE06": -3.99, "DD-PBE0": -4.21, "r²SCAN": -5.3, "PBEsol": -6.18}, "principal_values_in_HSE06_MHz": [-11.5, 0.61, 0.35], "axis_of_b_in_HSE06": "0.44 0.90 0.00", "quadrupole_coupling_eQVzz/h_MHz": {"HSE06": -0.97, "DD-PBE0": -0.96, "r²SCAN": -0.98, "PBEsol": -0.9}, "η_in_HSE06": 0.58}], "agreement_between_methods": {"about": "Each is against HSE06. The overlap is 1 − Σ|s − s′|/Σ(|s| + |s′|) over all atoms, and is 1 where their spins are the same. The counts and the mean are over the shells above that have a principal value of 5 MHz or more in HSE06, and the mean is of the changes' sizes, in the principal value whose axis lies nearest to that of HSE06's largest. DD-PBE0 has nearly HSE06's share of exact exchange in this host, so their agreement is little test.", "DD-PBE0": {"overlap_of_the_atoms'_spins": 0.99, "shells_with_the_same_sign_of_a": "7 of 7", "same_strongest_shell": true, "mean_change_in_the_largest_principal_value_percent": 3}, "r²SCAN": {"overlap_of_the_atoms'_spins": 0.9, "shells_with_the_same_sign_of_a": "7 of 7", "same_strongest_shell": true, "mean_change_in_the_largest_principal_value_percent": 19}, "PBEsol": {"overlap_of_the_atoms'_spins": 0.73, "shells_with_the_same_sign_of_a": "7 of 7", "same_strongest_shell": true, "mean_change_in_the_largest_principal_value_percent": 26}}, "host_crystal": {"space_group": "P2_1/c", "primitive_cell_Å": ["5.1136 0.0000 -0.0068", "0.0000 5.1816 0.0000", "-0.8647 0.0000 5.2237"], "supercell_matrix": [[-1, 2, -1], [1, 2, 1], [2, -1, -1]], "nearest_image_Å": 12.4}, "run_times": ["a rough start in PBEsol or PBEsol+U, an HSE06 relaxation, and the couplings in HSE06 and then in the three other methods, in VASP (144 atoms): 5,532 s on 16 vCPUs (Intel Xeon)."]}